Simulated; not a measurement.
{"formula": "K3LaY2Se6", "space_group": "C2/m", "property": "spin–orbit splittings at the band edges", "method": {"name": "r²SCAN with spin–orbit coupling", "program": "dft", "known_error": "In our tests on 11 semiconductors with no atom heavier than tellurium, r²SCAN's split-off energies were typically 5% under the measured ones (in Carrier and Wei, arXiv:cond-mat/0403409), while its gaps are usually too narrow, and its spin splittings have had only one test against measurement (Sakano et al., arXiv:1205.3005)."}, "notes": ["The bands, and so the gap, were made self-consistent with spin–orbit coupling, with no atom moved.", "The crystal has an inversion, which with time reversal keeps every level twofold, so no band's spins are split.", "Coordinates of k are in the reciprocal axes of the conventional cell.", "The remaining notes are on the crystal's structure and ground state.", "The gap in r²SCAN+rVV10 is typically 20 to 30% too narrow, by our tests."], "values": {"r²SCAN_gap_without_the_coupling_eV": 2.43, "r²SCAN_gap_with_the_coupling_eV": 2.3, "valence_top_at": "Γ", "conduction_bottom_at": "zone-boundary point k = (0, 1, 0)", "valence_split_off_energy_eV": 0.39, "valence_spin_splitting_meV": 0, "valence_spin_splitting_coefficient_α_eV_Å": 0, "conduction_spin_splitting_meV": 0, "conduction_spin_splitting_coefficient_α_eV_Å": 0}, "structure": {"cell": {"a": 7.375, "b": 12.773, "c": 7.945, "beta": 108.06}, "sites": [["K", "2a", 0, 0, 0], ["K", "4g", 0, 0.3356, 0], ["La", "2d", 0, 0.5, 0.5], ["Y", "4h", 0, 0.167, 0.5], ["Se", "4i", 0.225, 0, 0.7101], ["Se", "8j", 0.2429, 0.3275, 0.7106]], "relaxed_in": "r²SCAN+rVV10", "starting_structure": "a calculated one from the Alexandria database"}, "ground_state": {"method": "r²SCAN+rVV10", "program": "dft", "energy_above_hull_meV_per_atom": 6, "magnetic_order": "none"}, "notes_on_the_results": {"notes": ["Without the coupling, the valence edge at Γ has three levels within 260 meV. With it, the second pair of levels there lies 146 meV lower than the first, and the third 524 meV lower. That fits one threefold level which the crystal field has split, with a split-off energy of 388 meV, though the levels' orbitals weren't examined.", "Without the coupling, the conduction edge isn't a threefold level that lies clear of the other bands, so it gets no split-off energy."]}, "run_times": {"this_property": ["r²SCAN single point, 2 runs (12 atoms): 13 s (3×3×3 k-mesh) and 29 s (5×5×5 k-mesh) on 4 vCPUs (Intel Xeon).", "r²SCAN single point with band energies, 2 runs (12 atoms, 3×3×3 k-mesh): 10 s (bands at 47 k-points) and 19 s (bands at 69 k-points) on 16 vCPUs (Intel Xeon).", "r²SCAN single point with band energies (12 atoms, 3×3×3 k-mesh, bands at 23 k-points): 20 s on 4 vCPUs (Intel Xeon).", "r²SCAN+SOC single point with band energies (12 atoms, 3×3×3 k-mesh, with a search for the band edges over many further k-points): 14 s on 16 vCPUs (AMD EPYC).", "Together these used 16 vCPU-minutes."]}}